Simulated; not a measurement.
{"formula": "YBiWO6", "space_group": "P-31c", "property": "relaxed structure and formation energy", "method": {"name": "r²SCAN", "program": "dft", "known_error": "On oxides and halides in our tests, it missed measured formation enthalpies by 0.07 eV per atom and volumes by 1% on average. Its competing phases and elements may have used any of our builds. Put on one zero, their energies agreed within 0.13 meV per atom in nine of ten, but about one magnetic run in fifty ended in another state."}, "notes": ["A learned potential took the relaxation's first steps, and DFT finished it. No distortion of lower symmetry was looked for, except any that an order of spins or orbitals brings, so the crystal may be unstable against one.", "The values with spin–orbit coupling rest on a further run, with no atom moved. All the others leave it out. In our tests on four compounds of Pb, formation energies lay 0.12 eV per atom below measured enthalpies on average without the coupling, and 0.03 below with it.", "The hull is built from a list of measured and predicted phases of these elements, in the same method. Most of those were relaxed by a learned potential and then loosely by DFT, which in a few left the potential's cell as it was.", "In our tests the cohesive energies of 22 transition metals missed by 0.4 eV per atom on average, and a compound carries its elements' errors in proportion.", "Without spin–orbit coupling, which lowers free atoms of Tl, Pb, Bi and Po, the cohesive energy is too high.", "Our list of phases has no other structure of this formula, so none was compared.", "The gap in r²SCAN is typically 20 to 30% too narrow, by our tests.", "With spin–orbit coupling a gap in r²SCAN is usually too narrow, so it needn't be nearer the real one than the gap without."], "structure": {"cell": {"a": 5.549, "c": 9.505}, "sites": [["Y", "2c", "1/3", "2/3", 0.25], ["Bi", "2b", 0, 0, 0], ["W", "2d", "2/3", "1/3", 0.25], ["O", "12i", 0.0432, 0.3802, 0.6372]], "relaxed_in": "r²SCAN", "before_relaxation": {"source": "a calculated one from the Alexandria database", "space_group": "P-31c", "cell": {"a": 5.615, "c": 9.642}, "sites": [["Y", "2c", "1/3", "2/3", 0.25], ["Bi", "2b", 0, 0, 0], ["W", "2d", "2/3", "1/3", 0.25], ["O", "12i", 0.0412, 0.3778, 0.6371]]}}, "values": {"formation_energy_eV_per_atom": -2.465, "energy_above_hull_meV_per_atom": 118, "cohesive_energy_eV_per_atom": 5.96, "band_gap_eV": 1.92, "gap_is_direct": false, "least_direct_gap_eV": 2.56, "density_g_per_cm3": 7.57, "volume_Å3_per_atom": 14.08, "magnetic_order": "none", "formation_energy_with_spin_orbit_eV_per_atom": -2.399, "band_gap_with_spin_orbit_eV": 1.67, "least_direct_gap_with_spin_orbit_eV": 2.16, "dimensions_of_bonding": 3, "is_polar": false, "nearest_neighbours_Å": {"W–O": 1.93, "Y–O": 2.24, "Bi–O": 2.39}, "neighbours": {"Y": "6 O at 2.24 Å [YO₆ octahedron, angles 73 to 99°]", "Bi": "6 O at 2.39 Å [BiO₆ octahedron, angles 87 to 93°]", "W": "6 O at 1.93 Å [WO₆ octahedron]", "O": "1 W at 1.93 Å, 1 Y at 2.24 Å and 1 Bi at 2.39 Å"}, "shortest_distances_of_other_pairs_Å": {"Y–W": 3.2, "Y–Bi": 3.99, "Bi–W": 3.99}, "lowest_mixture_of_other_formulas": [{"formula": "Y2WO6", "space_group": "P2/c", "share_of_atoms": 0.5, "formation_energy_eV_per_atom": -3.321, "structure_is_from": "the Materials Project"}, {"formula": "Bi2WO6", "space_group": "Pca2_1", "share_of_atoms": 0.5, "formation_energy_eV_per_atom": -1.844, "structure_is_from": "the Materials Project"}], "energy_above_that_mixture_meV_per_atom": 118}, "measured": ["Measured on BiYWO6 (phase not stated): band gap 2.71 eV."], "notes_on_the_results": {"notes": ["Through its 6 O, Y shares edges with 3 W, and corners with 6 Bi. Through its 6 O, Bi shares corners with 6 Y and 6 W. Through its 6 O, W shares edges with 3 Y, and corners with 6 Bi.", "The formation energy is relative to hcp Y (ferromagnetic in r²SCAN, unlike the real metal; the moments lower that metal by about 40 meV per Y atom), rhombohedral Bi, bcc W and O₂ molecules.", "No moments survive from a start with parallel spins.", "The band gap is indirect, from Γ to M. The least direct gap lies at Γ."]}, "run_times": {"relaxation_and_ground_state": ["The learned potential PET-MAD, first guess at the structure, which DFT may not use (18 atoms): 12 s on 4 vCPUs (AMD EPYC).", "r²SCAN single point, 3 runs (18 atoms): from 6 s (32 k-points) to 13 s (196 k-points) on 4 vCPUs (AMD EPYC), summing to 31 s.", "r²SCAN relaxation (18 atoms, 48 k-points, 4 steps): 13 s on 4 vCPUs (AMD EPYC).", "r²SCAN single point with band energies (18 atoms, 48 k-points, bands at 52 k-points): 6 s on 16 vCPUs (AMD EPYC).", "r²SCAN single point with band energies (18 atoms, 48 k-points, bands at 9 k-points): 9 s on 4 vCPUs (AMD EPYC).", "r²SCAN+SOC single point with band energies, 2 runs (18 atoms, 32 k-points): 9 s (with a search for the band edges over many further k-points) and 11 s (bands at 10 k-points) on 16 vCPUs (AMD EPYC).", "Together these used 11 vCPU-minutes."]}}